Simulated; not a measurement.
{"formula": "TiSe2", "space_group": "P-3m1", "property": "the elastic constants, and the bulk, shear and Young's moduli", "method": {"name": "small strains, starting from the crystal as relaxed in r²SCAN", "program": "VASP 6.6.1", "run_in": "r²SCAN", "as_run": ["VASP strained the relaxed crystal, in r²SCAN."], "by_quantity": ["bulk modulus: r²SCAN, Hill's mean"], "in_general": "The cell is strained slightly along each independent direction, its atoms are relaxed, and the elastic constants are read from the stresses, in the ground state's own method and magnetic order. The moduli are Hill's means for a dense polycrystal at 0 K. They say how a perfect crystal gives at first, and nothing of when it yields or breaks. Our DFT code, VASP or ABINIT gives the forces and stresses, and our own scripts fit the constants to them. Outside our DFT code they also relax the atoms, and they correct VASP's stress for its cutoff."}, "notes": ["VASP strained the relaxed crystal, in r²SCAN."], "caution": "Some of these results are doubtful; see the notes after them.", "structure": {"cell": {"a": 3.562, "c": 6.311}, "sites": [["Ti", "1a", 0, 0, 0], ["Se", "2d", "1/3", "2/3", 0.2402]], "relaxed_in": "r²SCAN", "starting_structure": "a measured one from the Crystallography Open Database"}, "values": {"bulk_modulus_in_GPa": 27, "shear_modulus_in_GPa": 19, "Young's_modulus_in_GPa": 46}, "notes_on_the_results": {"notes": ["Elastic constants in GPa (atoms relaxed under strains of about 2%, x along a and y in the plane of a and b): C₁₁ = 112, C₁₂ = 24.6, C₁₃ = 6.6, C₃₃ = 21.8, C₄₄ = 7.4, C₁₄ = −2.0.", "A polycrystal, by Hill's mean: bulk modulus 27.2 GPa, shear modulus 19.1 GPa, Young's modulus 46.4 GPa, Poisson's ratio 0.22. The crystal is so anisotropic that the mean is only a rough guide, since Reuss's and Voigt's bounds put the bulk modulus between 18.8 and 35.7 GPa and the shear modulus between 12.7 and 25.5 GPa."]}, "run_times": {"this_calculation": ["The learned potential PET-OMat, finite-difference Hessian to precondition DFT's relaxation, 4 runs (3 atoms): 11 to 12 s each on 4 vCPUs (AMD EPYC), summing to 45 s.", "VASP, r²SCAN relaxation in a fixed cell for the elastic constants, 4 runs (3 atoms, 5,292 k-points, 3 steps): 9.3 to 11 min each on 32 vCPUs, summing to 39 min.", "Together these used 21 vCPU-hours."]}}